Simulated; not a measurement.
{"step": "Si–Si + HF → Si–F + H–Si", "site": "one of the stack's own Si–Si bonds", "place": "1.2 Å into the Si from interface 1, Si(001) under nitrided SiO₂", "stack": "nitrided SiO₂ on Si(001)", "series": ["the reactions of one bond (at Si128–Si129, one of the stack's own Si–Si bonds) in a stack of nitrided SiO₂ on Si(001), by the reagent"], "model": "The clean cell has 262 atoms and is 12.2 × 12.2 Å in the plane. It repeats 18 Å of Si and 12 Å of amorphous SiO₂, with no vacuum. In the plane the Si has r²SCAN's lattice constant (a = 5.444 Å). The film is one small, fully bonded network of about 2.3 g/cm³, which stands in for the glass. It has six N atoms near interface 1 and three near interface 2, but its band edges and permittivity are taken as the pure oxide's. The channel's atoms with one, two and three bonds to O or N number 4, 4 and 2 at interface 1, and 4, 6 and 1 at interface 2. The cell is one of 48 networks that were annealed by switching bonds under a model of springs, with five H atoms on chosen sorts of site. The learned potential PET-MAD relaxed the lowest, and r²SCAN chose among eight for a low energy, a clean gap, a small field in the channel and a usual density. The cell was aged until 47 anneals and pushes with PET-MAD proposed nothing that r²SCAN put 0.01 eV lower. r²SCAN then relaxed its atoms and its period. A real interface has many local structures, and this is only one.", "method": "Plane-wave PAW DFT in our DFT code, with waves that fade out about a cutoff of 510 eV and end at 561, the one k-point (¼, ¼, ¼) and 0.01 eV of Gaussian smearing. A model of springs sketched routes for this step, with its possible partners and the sides from which they meet. A learned potential followed those, and proposed 3 routes. The meta-GGA r²SCAN took a single point at each one's top, and relaxed the ends of the lowest 2, with all atoms free in a fixed lattice. It ran a climbing-image nudged elastic band of five inner images on 2 of them, and the one with about the lowest top is given, with a preference for the named bonds and for low ends. The screened hybrid HSE06 then relaxed that route's ends and band again. The values in the double range-separated hybrid HISS are single points on HSE06's structures. The values in r²SCAN+rVV10 and the GGA RPBE are single points on r²SCAN's structures. The periodic images of each stage's fitted dipole are removed by this study's own model of layered dielectrics. Every functional's start, top and end were solved with a search for lower electronic states. This is one step at one site of one model, and another mechanism can be lower. The energies have no vibrations, tunnelling or temperature.", "known_errors": "Against 10 measured activation energies of H₂'s reaction with dangling bonds and of the H's loss, with zero-point terms, HSE06 was 0.35 eV off on average (16% of their size). That missed our marks, but beat predicting no change between like cases. The others' mean misses were: HISS 0.36 eV (17%), r²SCAN 0.39 eV (18%). At the Si and Ge of a channel, its barriers counted from H₂ in the gas were on average 0.33 eV too low (21%), and its energies to free an H atom 0.48 eV too high (18%). Some of the measured barriers count from H₂ dissolved in the oxide, which could move that first error by 0.1 eV (6%) either way. Those are all in Si, SiGe, SiC or SiO₂, and no other material's, passivant's or step's energy was checked. In 162 cases drawn at random, a wider search from another seed found a top over 0.1 eV lower in r²SCAN for 11, by up to 1.05 eV (65% of its barrier). In 124 cases, VASP's r²SCAN barrier on the same structures differed by 0.01 eV on average (0.9%).", "conventions": "The reaction energy is the end's less the start's. Each is this route's own local minimum, with the reactants or the products side by side, and their lowest form can lie well under it. Atoms keep their numbers in the clean stack, but for added ones and the site's own H, which follow those, and z runs across the layers. Each near atom is given in one periodic image, so a bond may cross the cell's edge. An IAO charge is an atom's charge in our DFT code's intrinsic atomic orbitals.", "bonds_in_HSE06": {"broken": ["Si128–Si129", "F263–H264"], "formed": ["Si128–H264", "Si129–F263"]}, "barrier_eV": {"HSE06": 1.68, "HISS": 1.8, "r²SCAN": 1.5, "r²SCAN+rVV10": 1.5, "RPBE": 1.49}, "reverse_barrier_eV": {"HSE06": 1.81, "HISS": 1.99, "r²SCAN": 1.76, "r²SCAN+rVV10": 1.75, "RPBE": 1.53}, "reaction_energy_eV": {"HSE06": -0.12, "HISS": -0.19, "r²SCAN": -0.27, "r²SCAN+rVV10": -0.26, "RPBE": -0.04}, "eV over the neutral site alone and HF in the gas": {"start": {"HSE06": -0.21, "HISS": -0.26, "r²SCAN": -0.4, "r²SCAN+rVV10": -0.56, "RPBE": 0.06}, "top": {"HSE06": 1.47, "HISS": 1.54, "r²SCAN": 1.09, "r²SCAN+rVV10": 0.93, "RPBE": 1.55}, "end": {"HSE06": -0.34, "HISS": -0.45, "r²SCAN": -0.67, "r²SCAN+rVV10": -0.82, "RPBE": 0.02}}, "agreement_of_the_functionals": {"spread_of_the_barrier": "0.31 eV, or 18% of HSE06's barrier", "all_give_the_reaction_energy_one_sign": true}, "paths": {"HSE06": {"distance_along_it_angstrom": [0.0, 0.89, 1.72, 2.47, 3.38, 4.28, 5.18], "uncorrected_energy_eV": [0.0, 0.28, 0.53, 0.74, 1.68, 0.22, -0.12], "lengths_angstrom": {"Si128–Si129": [2.51, 2.52, 2.57, 2.71, 2.96, 3.27, 3.34], "Si128–H264": [3.4, 2.81, 2.45, 2.18, 1.76, 1.54, 1.54], "Si129–F263": [3.3, 3.0, 3.13, 2.81, 2.17, 1.68, 1.65], "F263–H264": [0.94, 0.92, 0.93, 0.95, 1.26, 1.97, 2.16]}}, "r²SCAN": {"distance_along_it_angstrom": [0.0, 0.86, 1.61, 2.54, 3.36, 4.21, 5.1], "uncorrected_energy_eV": [0.0, 0.27, 0.48, 0.73, 1.5, 0.14, -0.27], "lengths_angstrom": {"Si128–Si129": [2.51, 2.53, 2.57, 2.75, 2.97, 3.23, 3.31], "Si128–H264": [3.36, 2.88, 2.49, 2.15, 1.76, 1.54, 1.55], "Si129–F263": [3.22, 2.97, 3.1, 2.79, 2.26, 1.71, 1.66], "F263–H264": [0.95, 0.93, 0.93, 0.96, 1.3, 1.93, 2.17]}}}, "hydrogen's_vibrations_in_r²SCAN": {"moving_atoms_with_all_others_held": ["H264"], "harmonic_modes_per_cm": {"start": [705, 810, 3329], "top": ["1000i", 766, 1453], "end": [653, 1010, 1763]}, "zero_point_energy_to_add_eV": {"barrier": {"H": -0.163, "D": -0.115}, "reverse_barrier": {"H": -0.075, "D": -0.053}, "reaction_energy": {"H": -0.088, "D": -0.062}}}, "rates": {"about": "Estimates as (kT/h) exp(−barrier/kT), with any zero-point term above, and with no entropy or tunnelling. They are for atoms that already lie as at that end, so the supply of a reactant isn't in them. A barrier under 0.15 eV has none, nor has a path with no top between its ends, or an end that is held or that lies over a dip. The isotope ratio is from the harmonic partition functions of the modes above. An error of 0.1 eV is a factor of 18 at 125 °C, and of 6 at 400 °C.", "forward at 125 °C": {"log10_per_second": {"HSE06": -6.3, "HISS": -7.8, "r²SCAN": -4.0, "r²SCAN+rVV10": -4.0, "RPBE": -3.9}, "spread_in_decades": 3.9, "rate_over_that_with_D_for_every_moving_H": 4.3}, "forward at 400 °C": {"log10_per_second": {"HSE06": 1.8, "HISS": 0.9, "r²SCAN": 3.1, "r²SCAN+rVV10": 3.1, "RPBE": 3.2}, "spread_in_decades": 2.3, "rate_over_that_with_D_for_every_moving_H": 2.5}, "reverse at 125 °C": {"log10_per_second": {"HSE06": -9.0, "HISS": -11.3, "r²SCAN": -8.4, "r²SCAN+rVV10": -8.3, "RPBE": -5.5}, "spread_in_decades": 5.8, "rate_over_that_with_D_for_every_moving_H": 2.0}, "reverse at 400 °C": {"log10_per_second": {"HSE06": 0.2, "HISS": -1.2, "r²SCAN": 0.5, "r²SCAN+rVV10": 0.6, "RPBE": 2.3}, "spread_in_decades": 3.5, "rate_over_that_with_D_for_every_moving_H": 1.6}}, "electrons_in_HSE06": {"gap of Si, eV": 1.13, "start": {"iao_charges": {"F263": -0.53, "H264": 0.46, "Si128": 0.41, "Si129": 0.55}}, "top": {"iao_charges": {"F263": -0.58, "H264": 0.17, "Si128": 0.45, "Si129": 0.78}}, "end": {"iao_charges": {"F263": -0.57, "H264": -0.17, "Si128": 0.61, "Si129": 1.06}}}, "ends_in_HSE06": {"start": [{"atom": "F263", "bonds_angstrom": {"H264": 0.945}}, {"atom": "H264", "bonds_angstrom": {"F263": 0.945}}, {"atom": "Si128", "bonds_angstrom": {"N142": 1.772, "Si117": 2.351, "Si112": 2.377, "Si129": 2.509}, "bond_angles_degrees": [102.9, 103.7, 103.9, 107.9, 115.9, 120.9]}, {"atom": "Si129", "bonds_angstrom": {"O240": 1.676, "Si118": 2.356, "Si119": 2.356, "Si128": 2.509}, "bond_angles_degrees": [103.3, 104.9, 107.4, 108.7, 110.3, 121.7]}], "end": [{"atom": "F263", "bonds_angstrom": {"Si129": 1.652}}, {"atom": "H264", "bonds_angstrom": {"Si128": 1.538}}, {"atom": "Si128", "bonds_angstrom": {"H264": 1.538, "N142": 1.738, "Si117": 2.303, "Si112": 2.363}, "bond_angles_degrees": [87.0, 101.3, 104.4, 112.3, 116.3, 125.6]}, {"atom": "Si129", "bonds_angstrom": {"F263": 1.652, "O240": 1.667, "Si119": 2.341, "Si118": 2.441}, "bond_angles_degrees": [92.0, 93.8, 98.3, 105.3, 128.4, 145.1]}]}, "near_atoms_in_HSE06_angstrom": {"start": {"H264": [1.15, -0.43, 2.24], "F263": [1.16, 0.3, 1.65], "Si128": [-0.3, -1.38, -0.68], "Si129": [-1.05, 1.01, -0.69], "N142": [-0.46, -2.23, 0.87], "O240": [-1.43, 1.82, 0.73], "O228": [-2.21, -0.3, 1.93], "Si112": [1.77, -1.33, -1.84], "Si119": [0.63, 2.16, -1.87], "Si157": [-1.95, -1.9, 1.72], "Si174": [-2.03, 1.31, 2.14], "O252": [3.24, 1.04, -0.14], "Si110": [1.23, 0.42, -3.33], "Si160": [0.76, -3.02, 1.82], "O210": [0.91, -1.86, 3.01], "Si121": [2.65, 2.48, -0.66], "Si118": [-3.0, 0.96, -2.01], "Si117": [-1.88, -2.44, -2.06], "O195": [2.17, -3.09, 1.03], "N139": [-1.04, 1.92, 3.43], "H132": [0.38, -4.11, -0.42], "Si108": [-2.45, -0.74, -3.52], "O246": [1.47, 2.98, 2.97], "Si185": [-0.36, -1.9, 4.05], "Si127": [-3.79, -2.35, -0.69], "O215": [-0.59, -0.48, 4.69], "O192": [3.72, -2.52, 3.05]}, "top, those over 0.1 Å from the start": {"H264": [0.0, 0.0, 0.0], "F263": [0.52, 0.83, 0.79], "Si128": [-0.26, -1.59, -0.72], "Si129": [-1.06, 1.26, -0.62], "O240": [-1.72, 2.02, 0.7], "O228": [-2.17, -0.27, 1.81]}, "end, those over 0.1 Å from the start": {"H264": [-0.94, -0.45, -0.9], "F263": [0.17, 0.76, 0.51], "Si128": [-0.26, -1.83, -0.81], "Si129": [-0.97, 1.42, -0.48], "O240": [-1.77, 2.2, 0.76], "O228": [-2.18, -0.2, 1.75], "Si119": [0.67, 2.27, -1.92], "Si174": [-2.13, 1.39, 2.13], "Si118": [-2.9, 0.95, -1.91], "Si117": [-1.95, -2.62, -2.16]}}, "other_routes_in_r²SCAN": ["Its top lies 0.09 eV over the given one's."], "run_times": ["r²SCAN relaxation in our DFT code (262 atoms): 54 s on 16 vCPUs (AMD EPYC).", "r²SCAN single point with a search for lower states in our DFT code, 4 runs (262 to 264 atoms): 115 to 569 s each on 16 vCPUs (AMD EPYC, Intel Xeon).", "sketches of the reaction's routes from a model of springs: 2 s on 2 vCPUs (AMD EPYC).", "searches for saddles and their ends with a learned potential, and not DFT (264 atoms): 50 s on one shared H100.", "r²SCAN single point in our DFT code, 3 runs (264 atoms): 45 to 57 s each on 16 vCPUs (AMD EPYC, Intel Xeon).", "r²SCAN relaxation of a reaction's end in our DFT code, 4 runs (264 atoms): 91 to 337 s each on 16 vCPUs (AMD EPYC, Intel Xeon).", "r²SCAN elastic band in our DFT code, 2 runs (264 atoms): 602 to 814 s each on 16 vCPUs (AMD EPYC).", "HSE06 relaxation in our DFT code (262 atoms): 19 s on one H200.", "HSE06 single point with a search for lower states in our DFT code (262 atoms): 33 s on one H200.", "HSE06 relaxation of a reaction's end in our DFT code, 2 runs (264 atoms): 215 to 652 s each on 16 vCPUs (AMD EPYC, Intel Xeon 6975P-C).", "HSE06 elastic band in our DFT code (264 atoms): 3,936 s on 32 vCPUs (AMD EPYC 9755).", "HSE06 single point with a search for lower states in our DFT code, 3 runs (264 atoms): 600 to 1,590 s each on 32 vCPUs (AMD EPYC, AMD EPYC 9755).", "HISS single point with a search for lower states in our DFT code, 3 runs (264 atoms): 583 to 2,542 s each on 32 vCPUs (AMD EPYC, Intel Xeon).", "HISS single point with a search for lower states in our DFT code (262 atoms): 62 s on one H200.", "RPBE single point with a search for lower states in our DFT code, 4 runs (262 to 264 atoms): 81 to 135 s each on 16 vCPUs (AMD EPYC).", "r²SCAN+rVV10 single point with a search for lower states in our DFT code, 4 runs (262 to 264 atoms): 92 to 416 s each on 16 vCPUs (AMD EPYC, Intel Xeon).", "r²SCAN displacements of hydrogen in our DFT code, 3 runs (264 atoms): 242 to 403 s each on 16 vCPUs (Intel Xeon)."]}